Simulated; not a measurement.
{"formula": "Y5Ag2", "space_group": "C2/c", "property": "orbital make-up of the electronic states", "method": {"name": "r²SCAN, with Löwdin's projections of the states", "program": "our DFT code", "known_error": "In our tests on 61 crystals, our DFT code and VASP agreed within 0.05 eV on a centre and 1 point on a share nine times in ten, but another choice of orbitals often changes a share by 10 to 60% of itself, and typically moves a centre by 0.1 eV, or by 0.3 for an early metal's d and 0.7 for a metal's p."}, "notes": ["Our DFT code projects the states on free atoms' orbitals, made orthogonal by Löwdin's method, and our own script averages over energy, so counts and shares are approximate.", "A shell's centre is the mean energy of the middle 80% of its filled states, over all its element's atoms, and its marks are the means around their 10% and 90% points. Its count includes its share of the bonds, so a formally empty shell has one too.", "Energies are from the Fermi level, and states are counted down to −12 eV, or −17 for Y 4d. A shell may have gaps between its marks, so its centre is a mean and needn't be a level. Weight in a distant band can pull a mark far out, and the centre too.", "Densities of states are of both spins, and are converged to about 5%, except beside narrow peaks and in dips. Those at the Fermi level are averaged over about 0.1 eV, so beside a steep edge they take in its tail.", "The rest of the states lies in shells that aren't named, such as most elements' outer s, or in no orbital, as between the atoms. Most metals' empty p shells aren't projected on, so their neighbours' counts and shares take in part of that weight.", "The d shell of Y is wide enough to take in part of the neighbours' states, so its weight in the filled states and at the Fermi level can be too high."], "values": {"filled_shells": {"Y 4d": {"electrons_per_atom": 2.1, "centre_eV": -1.06, "lower_mark_eV": -3.8, "upper_mark_eV": -0.2}, "Ag 4d": {"electrons_per_atom": 9.7, "centre_eV": -5.36, "lower_mark_eV": -5.5, "upper_mark_eV": -5.2}}, "states_at_the_fermi_level_per_eV_per_atom": 0.8, "mean_states_per_eV_per_atom_in_ranges_from_the_fermi_level": {"−1.5 to 0 eV": 0.87, "−0.3 to 0 eV": 1.4, "0 to 0.3 eV": 0.59, "0 to 1.5 eV": 1.12}, "shares_at_the_fermi_level_percent": {"Y 4d": 77, "Ag 4d": 1, "the rest": 21}, "states_at_the_fermi_level_per_eV_per_atom_of_its_element": {"Y 4d": 0.86, "Ag 4d": 0.04}}, "structure": {"cell": {"a": 16.822, "b": 6.868, "c": 6.997, "beta": 95.01}, "sites": [["Y", "4e", 0, 0.045, 0.25], ["Y", "8f", 0.0944, 0.3759, 0.9546], ["Y", "8f", 0.2231, 0.0524, 0.2945], ["Ag", "8f", 0.1106, 0.2173, 0.5493]], "relaxed_in": "r²SCAN", "starting_structure": "a calculated one from the Alexandria database"}, "ground_state": {"method": "r²SCAN", "program": "our DFT code", "energy_above_hull_meV_per_atom": 45, "magnetic_order": "none"}, "notes_on_the_results": {"notes": ["Within 1.5 eV of the Fermi level the density of states, per eV and atom and averaged over about 0.1 eV, is highest (1.76) at the upper end of that range. Within 1.5 eV of the Fermi level it is lowest (0.33) at −1.20 eV."]}, "run_times": {"this_property": ["Our DFT code, r²SCAN single point with density of states (14 atoms, 180 k-points, 1,210-point k-mesh for the density of states): 80 s on 16 vCPUs (AMD EPYC)."]}}